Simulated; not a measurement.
{"formula": "GaZr3N2", "space_group": "P6_3/mmc", "property": "band gap", "method": {"name": "HSE06, without phonons or spin–orbit coupling", "program": "dft", "known_error": "In our tests HSE06 closed several narrow gaps, of up to 0.3 eV, and an optical one of 0.75 eV. A zero can also be false where the real crystal has a lower symmetry."}, "notes": ["The calculation keeps the crystal's symmetry, so it could miss a gap that needs orbitals or charges to order, or atoms to pair."], "structure": {"cell": {"a": 3.24, "c": 19.42}, "sites": [["Ga", "2b", 0, 0, 0.25], ["Zr", "2a", 0, 0, 0], ["Zr", "4f", "1/3", "2/3", 0.1355], ["N", "4f", "1/3", "2/3", 0.5675]], "relaxed_in": "r²SCAN", "starting_structure": "a calculated one from the Open Quantum Materials Database"}, "values": {"band_gap_eV": 0.0}, "ground_state": {"method": "r²SCAN", "program": "dft", "energy_above_hull_meV_per_atom": 65, "band_gap_eV": 0.0, "magnetic_order": "none"}, "run_times": {"this_property": ["HSE06 single point with band energies (12 atoms, 162 k-points, bands at 10 k-points): 3.0 min on 16 vCPUs (AMD EPYC)."]}}